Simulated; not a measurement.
{"formula": "BaSm2O4", "space_group": "Pnma", "property": "electric field gradients and quadrupole couplings", "method": {"name": "r²SCAN", "program": "our DFT code", "known_error": "In our tests on 74 crystals, 83 quadrupole couplings of various elements lay typically 10% from the measured ones, and within 25% four times in five, though small ones can be far off."}, "notes": ["The gradients are for atoms at rest. Vzz is the tensor's principal value of largest size. A coupling is the size of eQVzz/h, for the isotope's tabulated quadrupole moment Q (Stone, IAEA, INDC(NDS)-0833, 2021). A site's number counts its element's sites in the structure's order.", "Any hyperfine field from the 4f moments of Sm is left out.", "The remaining notes are on the crystal's structure and ground state.", "Sm is calculated as trivalent, with its 4f electrons held in the core, so their moment and levels are left out. Its PAW file is pslibrary's, regenerated with an added f projector that was set by agreement with VASP.", "Sm's empty 4f level may really lie below the conduction band, and narrow the gap.", "The gap in r²SCAN is usually too narrow, unless a real 4f level lies inside it."], "caution": "Some of these results are doubtful; see the notes after them.", "structure": {"cell": {"a": 10.553, "b": 3.554, "c": 12.365}, "sites": [["Ba", "4c", 0.2483, 0.25, 0.1479], ["Sm", "4c", 0.0779, 0.25, 0.3888], ["Sm", "4c", 0.0765, 0.25, 0.8888], ["O", "4c", 0.0709, 0.25, 0.5759], ["O", "4c", 0.2888, 0.25, 0.8333], ["O", "4c", 0.3795, 0.25, 0.5184], ["O", "4c", 0.484, 0.25, 0.2827]], "relaxed_in": "r²SCAN", "starting_structure": "a calculated one from the Materials Project"}, "values": {"sites": {"Ba": {"Vzz_1e21_V_per_m2": -7.3, "asymmetry": 0.18, "isotope": "137Ba", "quadrupole_coupling_size_MHz": 41.7, "highest_NQR_line_MHz": 20.9}, "Sm1": {"Vzz_1e21_V_per_m2": null}, "Sm2": {"Vzz_1e21_V_per_m2": null}, "O1": {"Vzz_1e21_V_per_m2": -1.29, "asymmetry": 0.48, "Vzz_axis": "towards a neighbouring Sm", "isotope": "17O", "quadrupole_coupling_size_MHz": 0.797, "highest_NQR_line_MHz": 0.23}, "O2": {"Vzz_1e21_V_per_m2": 1.74, "asymmetry": 0.96, "Vzz_axis": "along c", "isotope": "17O", "quadrupole_coupling_size_MHz": 1.07, "highest_NQR_line_MHz": 0.286}, "O3": {"Vzz_1e21_V_per_m2": -0.27, "asymmetry": 0.91, "Vzz_axis": "at 56° to its shortest bond (to Sm)", "isotope": "17O", "quadrupole_coupling_size_MHz": 0.167, "highest_NQR_line_MHz": 0.045}, "O4": {"Vzz_1e21_V_per_m2": 2.3, "asymmetry": 0.38, "Vzz_axis": "at 89° to its shortest bond (to Sm)", "isotope": "17O", "quadrupole_coupling_size_MHz": 1.43, "highest_NQR_line_MHz": 0.417}}}, "ground_state": {"method": "r²SCAN", "program": "our DFT code", "energy_above_hull_meV_per_atom": 0, "magnetic_order_without_4f_moments": "none"}, "notes_on_the_results": {"notes": ["In 10²¹ V/m², Vzz comes out as +13.5 (asymmetry 0.25) at Sm1 and +8.98 (asymmetry 0.86) at Sm2. That isn't given as a value, since the 4f electrons are frozen as a round shell, which leaves out their own gradient.", "By Löwdin's projections, O1's p orbital along the axis of Vzz holds 1.68 electrons, and the two across it 1.66 each on average; O2's p orbital along the axis of Vzz holds 1.66 electrons, and the two across it 1.67 each on average; O4's p orbital along the axis of Vzz holds 1.65 electrons, and the two across it 1.67 each on average. These counts move charge from anions to cations, so they compare only between sites with like neighbours, and to about 0.03 electron. In our tests an imbalance of under 0.2 electron followed the gradient poorly.", "Where the asymmetry is near 1, Vzz's sign and axis say little.", "The remaining notes are on the crystal's structure and ground state.", "Learned potentials relaxed some other structures of this formula and put them higher, and DFT didn't calculate them, so one may still be lower."]}, "run_times": {"this_property": ["Our DFT code, r²SCAN single point with electric field gradients (28 atoms, 108 k-points): 12 s on 16 vCPUs (AMD EPYC).", "Our DFT code, r²SCAN single point (28 atoms, 108 k-points): 20 s on 16 vCPUs (AMD EPYC).", "Together these used 8.5 vCPU-minutes."]}}